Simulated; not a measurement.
{"formula": "IrV3O9", "space_group": "C2/c", "property": "surface energy and band edges", "of": {"face": "(1 0 0)", "terminations": ["O, with Ir at 0.21 Å beneath it as cut", "O, with V at 0.45 Å beneath it as cut"]}, "method": {"name": "r²SCAN+U (U = 1 eV on V) on a slab", "program": "dft"}, "notes": ["The cut breaks 5.7 Ir–O (1.98 Å) and 2.8 V–O (1.68 Å) bonds per nm², for the two new faces together.", "The slab's two sides differ, so its energy and stress are their means, and any pair of numbers is in the order of the terminations.", "With a U, the d or f electrons at a face may have several states, and no other was sought.", "The slab is bare and stoichiometric. A learned potential (PET-OMat) chose its cut.", "The values leave out spin–orbit coupling.", "The remaining notes are on the crystal's structure and ground state.", "In our tests on oxides, the gap in r²SCAN with a U missed measured ones by 0.5 eV on average, and was about as often too wide as too narrow."], "caution": "Some of these results are doubtful; see the notes after them.", "structure": {"cell": {"a": 14.066, "b": 6.984, "c": 10.05, "beta": 125.99}, "sites": [["Ir", "4c", 0.25, 0.25, 0], ["V", "4e", 0, 0.4751, 0.25], ["V", "8f", 0.1223, 0.1002, 0.1815], ["O", "4a", 0, 0, 0], ["O", "8f", 0.0734, 0.3271, 0.1958], ["O", "8f", 0.1023, 0.3916, 0.9099], ["O", "8f", 0.1619, 0.0391, 0.8421], ["O", "8f", 0.2319, 0.1254, 0.1618]], "relaxed_in": "r²SCAN+U (U = 1 eV on V)", "starting_structure": "a calculated one from the Alexandria database", "slab": {"atoms": 78, "thickness_A": 17.1, "surface_cell": {"a": 6.98, "b": 10.05, "gamma": 90.0}}}, "values": {"mean_surface_energy_J_per_m2": null, "ionisation_energy_eV": null, "electron_affinity_eV": null}, "ground_state": {"method": "r²SCAN+U", "program": "dft", "energy_above_hull_meV_per_atom": 17, "magnetic_order": "none"}, "notes_on_the_results": {"notes": ["As cut, the slab has an electric field inside, from a polar cut or from charge that passes between its sides, and it wasn't relaxed. Another termination of this face needn't have one. Such a field tilts a slab's levels, and makes its energy depend on its thickness. So its figures are unreliable, and none is given as a value."], "on_the_method": {"known_error": "None applies, since it gives no value."}}, "run_times": {"this_property": ["The learned potential PET-OMat, first guess at the structure, which DFT may not use (26 atoms): 10 s on 4 vCPUs (Intel Xeon).", "The learned potential PET-OMat, screening and relaxations of candidate slabs, 4 runs: from 4.7 min (at most 200 atoms, 1 face) to 19 min (at most 128 atoms, 13 faces) on 16 vCPUs, summing to 36 min.", "r²SCAN+U single point, 8 runs: from 34 s (26 atoms, 90 k-points) to 8.9 min (52 atoms, 60 k-points) on 4 vCPUs, summing to 25 min.", "r²SCAN+U single point, 5 runs: from 5 s (26 atoms, 560 k-points) to 25 s (156 atoms, 35 k-points, cell with vacuum) on one H100 GPU, summing to 56 s.", "r²SCAN+U single point, 11 runs: from 38 s (78 atoms, 6 k-points, cell with vacuum) to 12 min (156 atoms, 35 k-points, cell with vacuum) on 16 vCPUs (AMD EPYC), summing to 48 min.", "r²SCAN+U relaxation in a fixed cell, 3 runs (104 atoms, cell with vacuum): from 9 s (6 k-points, 9 steps) to 14 s (6 k-points, 16 steps) on one H100 GPU, summing to 33 s.", "r²SCAN+U relaxation in a fixed cell, 6 runs (cell with vacuum): from 2.0 min (78 atoms, 12 k-points, 8 steps) to 16 min (156 atoms, 15 k-points, 9 steps) on 16 vCPUs (AMD EPYC), summing to 37 min.", "r²SCAN+U relaxation in a fixed cell (52 atoms, 12 k-points, cell with vacuum, 8 steps): 2.4 min on 4 vCPUs (Intel Xeon 6975P-C).", "r²SCAN+U single point with band energies, 4 runs (cell with vacuum): from 79 s (78 atoms, 15 k-points, bands at 14 k-points) to 17 min (156 atoms, 35 k-points, bands at 17 k-points) on 16 vCPUs (AMD EPYC), summing to 34 min.", "r²SCAN+U single point with band energies, 2 runs (26 atoms, bands at 1 k-point): 16 s (60 k-points) and 30 s (45 k-points) on 4 vCPUs.", "HSE06 single point with band energies (26 atoms, 45 k-points, bands at 3 k-points): 50 s on 16 vCPUs (AMD EPYC).", "HSE06 single point, 4 runs (6 k-points, cell with vacuum): from 2.2 min (52 atoms) to 13 min (104 atoms) on 16 vCPUs (AMD EPYC), summing to 35 min.", "Together these used 53 vCPU-hours and 89 s of an H100.", "These runs were for 5 cuts of its faces together."]}}